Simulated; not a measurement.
{"fragment": "H", "formula": "H", "covered_by": "Cl*, 10 in the cell, or 8.9 a nm²", "face": "Mo(110)", "about": "Part of a network of reactions for the thermal atomic layer deposition of Mo on itself. The slab was cut from the crystal at rev-vdW-DF2's lattice (a = 3.149 Å), and is 6.7 Å thick, with its lowest 50% of atoms held. In rev-vdW-DF2's tests of this slab with Cl, CO and an adatom, a finer k-mesh than the energies' moved an energy of adsorption by up to 0.03 eV (1.5%), a wider cell (where the site was the same) by 0.02 eV (0.8%), and more held layers by 0.02 eV (0.9%), where the percentages are of those energies' mean size. ", "method": "Plane-wave PAW DFT in our DFT code. rev-vdW-DF2 made the structures and vibrations, from starts that learned potentials proposed, and r²SCAN+rVV10, optB88-vdW and RPBE are single points on those structures. optB88-vdW is close kin to rev-vdW-DF2, so their agreement shows little. RPBE has no dispersion, so it binds large fragments too weakly, to the slab and to each other. A star marks what is adsorbed. Energies are electronic, with no zero-point energy unless they say so. PET-MAD ran with D3 dispersion. The slab is Mo64, with its lowest 32 atoms held, in a cell of 1.12 nm² by 22.5 Å, with a dipole correction. Its k-mesh is 2×2 shifted for structures and 3×3 for energies, which are extrapolated from a Gaussian smearing of 0.2 eV. Each energy had a search for lower electronic states. rev-vdW-DF2's also tested for a magnet, and the other methods have spin only where it found one. In a bond or a structure the slab's atoms are marked (s) and the layer's (l), and z is from the slab's highest atom under the layer alone. Atoms count as bonded within 1.22 times the sum of their covalent radii plus 0.1 Å, and hollows of different stacking aren't told apart. Wavenumbers are with the slab held still, so by the reduced mass the stretch of a bond to one of its atoms is too low, by up to about half where that atom is much the lighter. The layer is held still too, so the stretch of a heavy atom's bond to one of its light atoms can be several times too low. The layer's copies are spectators, and whatever the equation names is added to them. Every structure has that same count, which stay whole on the slab but are arranged anew, and its energy is taken against the layer alone, as its own search arranged it, which needn't be the lowest way. What is added can squeeze the spectators into the rest of a small cell, which can cost more than on a wide face at this coverage. Only a metal atom that is added, bare or in a complex, may bond to spectators, and not if one of its ligands is their like. Any other bond to one counts as another species, and so as another step. Whether such a layer would form, or last at a process's temperature, isn't tested here.", "the_layer_alone_in_rev-vdW-DF2": {"copies_by_their_bonds": {"Cl to 3 Mo": 10}}, "known_errors": ["Against 9 binding energies of H, O and small molecules on Ru, Rh and Ir, derived from measurements, the mean absolute error was 0.33 eV (29% of the mean size) in rev-vdW-DF2, 0.49 (43%) in r²SCAN+rVV10, 0.33 (29%) in optB88-vdW and 0.29 (25%) in RPBE. In rev-vdW-DF2, all of them were too strong. RPBE's error is mostly that of NH₃ and two alkanes, which it binds too weakly or not at all. In rev-vdW-DF2, 7 differences between them of over 0.2 eV (0.61 on average) were 25% off, and 100% had the right sign. So rev-vdW-DF2 missed our pass mark (0.2 eV and 25%, with differences under 50% off and 85% right in sign). Trends between faces are barely tested. No measured case had a halogen, a precursor or a large ligand, or was on Mo or a compound.", "That check is of clean faces. Among spectators only two values were checked, water's binding among O on Ru and CO's barrier to burning among O on Rh (with 0.44 of a layer, against the measured 0.5), and the mean absolute error was 0.18 eV (20% of the mean size) in rev-vdW-DF2, 0.33 (37%) in r²SCAN+rVV10, 0.18 (21%) in optB88-vdW and 0.27 (30%) in RPBE. These are too few for a pass.", "A lower arrangement may exist. A fragment that is no step's reactant has seldom had such a start.", "Of 161 random states and tops on covered faces, a search twice as long from another seed found one lower by over 0.1 eV for 29 (18%), by 1.12 eV at most, and only a higher one for 25. It found one for 1 of the 2 that had none.", "In 14 random cases with no spin in the narrower cells, VASP's r²SCAN+rVV10 gave the saddles' heights over their two ends within 0.008 eV of this program's on average (1.0% of their mean size), and 0.04 eV at worst."], "search": "The learned potential PET-MAD relaxed 56 starts, and then 32 changes to the lowest. Another learned potential relaxed the lowest again. DFT relaxed 5 of the proposed structures.", "reaction": "0.5 H2(g) → H*", "its_energy_eV": {"covered": {"rev-vdW-DF2": -0.2, "r²SCAN+rVV10": -0.32, "optB88-vdW": -0.14, "RPBE": 0.04, "range": "0.36 eV, 206% of their mean size (0.18 eV without RPBE)", "signs": "differ, but only by RPBE's"}, "clean": {"rev-vdW-DF2": -0.7, "r²SCAN+rVV10": -0.81, "optB88-vdW": -0.67, "RPBE": -0.58}}, "rise_from_the_clean_face_eV": {"rev-vdW-DF2": 0.5, "r²SCAN+rVV10": 0.49, "optB88-vdW": 0.53, "RPBE": 0.62, "range": "0.13 eV, 24% of their mean size (0.04 eV without RPBE)", "signs": "agree"}, "in_rev-vdW-DF2": {"bonded": "H to 3 Mo", "bonded_on_the_clean_face": "H to 3 Mo", "bonds_to_the_slab_Å": {"H1–Mo(s)": [1.88, 1.98, 2.03]}, "bader_charge_e": -0.4, "work_function_eV": {"the_layer_alone": 4.63, "with_it": 4.61}, "wavenumbers_cm-1": "842 954 1298", "to_the_nearest_spectators_Å": ["H1–Cl(l) 2.74", "H1–Cl(l) 2.97", "H1–Cl(l) 3.00"], "structure_Å": "H1 0.00 0.00 0.68; Mo(s) -1.42 -1.04 -0.33; Mo(s) 0.41 1.62 -0.38; Mo(s) 1.28 -1.03 -0.22; Cl(l) -2.51 -0.29 1.74; Cl(l) 2.78 -0.21 1.71; Cl(l) 0.88 -2.67 1.73"}, "run_times": ["a search for a fragment's layers with the learned potential PET-MAD (80 atoms): 1,005 s on 16 vCPUs (AMD EPYC).", "anneals by molecular dynamics, and relaxations with a learned potential, and not DFT (74 atoms): 76 s on one shared H100.", "relaxations with a learned potential, and not DFT, 2 runs (74 to 75 atoms): 2 to 3 s each on one shared H100.", "rev-vdW-DF2 relaxation of a slab in our DFT code, 10 runs (74 to 75 atoms): 46 to 83 s each on 16 vCPUs (AMD EPYC).", "rev-vdW-DF2 single point on a slab in our DFT code, with a search for lower electronic states, 3 runs (74 to 75 atoms): 24 to 281 s each on 16 vCPUs (AMD EPYC).", "a search for a fragment's poses with the learned potential PET-MAD (65 atoms): 28 s on 16 vCPUs (AMD EPYC).", "a search for a fragment's poses among spectators with the learned potential PET-MAD (75 atoms): 213 s on 16 vCPUs (AMD EPYC).", "r²SCAN+rVV10 single point on a slab in our DFT code, with a search for lower electronic states, 2 runs (74 to 75 atoms): 142 to 151 s each on 16 vCPUs (AMD EPYC).", "optB88-vdW single point on a slab in our DFT code, with a search for lower electronic states, 2 runs (74 to 75 atoms): 40 to 51 s each on 16 vCPUs (AMD EPYC).", "RPBE single point on a slab in our DFT code, with a search for lower electronic states, 2 runs (74 to 75 atoms): 28 to 52 s each on 16 vCPUs (AMD EPYC).", "rev-vdW-DF2 force constants of an adsorbate by finite differences in our DFT code (75 atoms): 70 s on 16 vCPUs (AMD EPYC)."]}